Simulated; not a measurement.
{"step": "Ir(CH2CHCH2)3* → Ir(CH2CHCH2)2(CH2CHCH)* + H*", "covered_by": "CH2CHCH2*, 3 in the cell, or 1.9 a nm²", "face": "Ir(111)", "about": "Part of a network of reactions for the thermal atomic layer deposition of Ir on itself. The slab was cut from the crystal at rev-vdW-DF2's lattice (a = 3.859 Å), and is 11.1 Å thick, with its lowest 67% of atoms held. In rev-vdW-DF2's tests of this slab with Cl, CO and an adatom, a finer k-mesh than the energies' moved an energy of adsorption by up to 0.02 eV (1.0%), a wider cell (where the site was the same) by 0.05 eV (2.3%), and more held layers by 0.06 eV (2.9%), where the percentages are of those energies' mean size.", "method": "Plane-wave PAW DFT in our DFT code. rev-vdW-DF2 made the structures and vibrations, from starts that learned potentials proposed, and r²SCAN+rVV10, optB88-vdW and RPBE are single points on those structures. optB88-vdW is close kin to rev-vdW-DF2, so their agreement shows little. RPBE has no dispersion, so it binds large fragments too weakly, to the slab and to each other. A star marks what is adsorbed. Energies are electronic, with no zero-point energy unless they say so. PET-MAD ran with D3 dispersion. The slab is Ir150, with its lowest 100 atoms held, in a cell of 1.61 nm² by 32.5 Å, with a dipole correction. Its k-mesh is 2×2 shifted for structures and 3×3 shifted for energies, which are extrapolated from a Gaussian smearing of 0.2 eV. Each energy had a search for lower electronic states. rev-vdW-DF2's also tested for a magnet, and the other methods have spin only where it found one. In a bond or a structure the slab's atoms are marked (s) and the layer's (l), and z is from the slab's highest atom under the layer alone. Atoms count as bonded within 1.22 times the sum of their covalent radii plus 0.1 Å, and hollows of different stacking aren't told apart. Wavenumbers are with the slab held still, so by the reduced mass the stretch of a bond to one of its atoms is too low, by up to about half where that atom is much the lighter. The layer is held still too, so the stretch of a heavy atom's bond to one of its light atoms can be several times too low. The layer's copies are spectators, and whatever the equation names is added to them. Every structure has that same count, which stay whole on the slab but are arranged anew, and its energy is taken against the layer alone, as its own search arranged it, which needn't be the lowest way. What is added can squeeze the spectators into the rest of a small cell, which can cost more than on a wide face at this coverage. Only a metal atom that is added, bare or in a complex, may bond to spectators, and not if one of its ligands is their like. Any other bond to one counts as another species, and so as another step. Whether such a layer would form, or last at a process's temperature, isn't tested here. Each reactant and product is at its lowest found, in a cell of its own with the whole layer. But Ir(CH2CHCH2)3* was sought by landing the free molecule, so a lower form may lie behind a barrier. A path may pass through such a form, and the values still count from the given one.", "the_layer_alone_in_rev-vdW-DF2": {"copies_by_their_bonds": {"C to 1 Ir (×3)": 3}}, "search": "The learned potential PET-MAD began 18 scans and 40 guesses with the bonds half made, tried tops in 80 further arrangements of the spectators, and refined the lowest. A further search put DFT's top on the clean face among the spectators. DFT tried only the lowest few paths, and a lower one may exist. Moves between sites, of the spectators too, are taken to be faster than the step.", "known_errors": ["Against 15 barriers of small molecules on Ru, Rh, Ir and NiAl, derived from measurements (three are those of functionals that match molecular beams, one of them RPBE), the mean absolute error was 0.41 eV (46% of the mean size) in rev-vdW-DF2, 0.50 (55%) in r²SCAN+rVV10, 0.35 (39%) in optB88-vdW and 0.16 (18%) in RPBE. On average rev-vdW-DF2 put the 7 from the gas 0.56 eV (77%) too low, the 5 splittings on the surface 0.29 eV (31%) too low and the 3 recombinations 0.28 eV (22%) too high. In rev-vdW-DF2, 29 differences between them of over 0.2 eV (0.87 on average) were 58% off, and 86% had the right sign. So rev-vdW-DF2 missed our pass mark (0.2 eV and 25%, with differences under 50% off and 85% right in sign). RPBE met it. Trends between faces are barely tested. No measured case had a halogen, a precursor or a large ligand, or was on Mo or a silicide.", "In all 26 whole reactions that were checked against tabulated enthalpies (of metal halides, carbonyls and RuO₄), all four methods put the way from the gaseous precursor to the film too far uphill, by a mean 1.6 to 1.9 eV a molecule (47% to 57% of the mean size). Their spread doesn't show this error, and how it's shared among the steps is unknown.", "That check is of clean faces. Among spectators only two values were checked, water's binding among O on Ru and CO's barrier to burning among O on Rh (with 0.44 of a layer, against the measured 0.5), and the mean absolute error was 0.18 eV (20% of the mean size) in rev-vdW-DF2, 0.33 (37%) in r²SCAN+rVV10, 0.18 (21%) in optB88-vdW and 0.27 (30%) in RPBE. These are too few for a pass.", "A lower arrangement may exist. A fragment that is no step's reactant has seldom had such a start.", "Of 161 random states and tops on covered faces, a search twice as long from another seed found one lower by over 0.1 eV for 29 (18%), by 1.12 eV at most, and only a higher one for 25. It found one for 1 of the 2 that had none.", "In 14 random cases with no spin in the narrower cells, VASP's r²SCAN+rVV10 gave the saddles' heights over their two ends within 0.008 eV of this program's on average (1.0% of their mean size), and 0.04 eV at worst."], "outcome": "The top is a saddle that was converged on DFT's forces, with a negative curvature along its mode. DFT relaxations from its two sides gave the structures before and after it. Those could stop at 0.05 eV/Å, so either may be a shelf and no true minimum.", "top_above_the_reactants_eV": {"covered": {"rev-vdW-DF2": 0.32, "r²SCAN+rVV10": 0.33, "optB88-vdW": 0.35, "RPBE": 0.14, "range": "0.21 eV, 74% of their mean size (0.03 eV without RPBE)"}, "clean": {"rev-vdW-DF2": 0.33, "r²SCAN+rVV10": 0.24, "optB88-vdW": 0.4, "RPBE": 0.85}}, "top_above_the_free_molecule_eV": {"covered": {"rev-vdW-DF2": -0.73, "r²SCAN+rVV10": -1.08, "optB88-vdW": -0.81, "RPBE": 1.45, "range": "2.53 eV, 249% of their mean size (0.35 eV without RPBE)", "signs": "differ, but only by RPBE's"}, "clean": {"rev-vdW-DF2": -1.14, "r²SCAN+rVV10": -1.56, "optB88-vdW": -1.13, "RPBE": 0.9}}, "rise_of_the_top_from_the_clean_face_eV": {"rev-vdW-DF2": 0.41, "r²SCAN+rVV10": 0.48, "optB88-vdW": 0.32, "RPBE": 0.54, "range": "0.22 eV, 50% of their mean size (0.16 eV without RPBE)", "signs": "agree"}, "rates": {"about": "By transition-state theory, at kT/h over the highest in free energy of the top and the two sides, with no tunnelling, diffusion or count of equivalent paths. Where two fragments meet, a constant is per site, and is to be multiplied by both coverages. The adsorbate's atoms vibrate harmonically on a rigid slab, with imaginary modes and those under 50 cm⁻¹ raised to that, which understates the entropy of what is loosely bound. They leave out the layer's own vibrations and the entropy of its arrangements. The products apart have no energy here, so no rise to them is counted.", "°C": [200, 300, 400], "forward": {"rev-vdW-DF2_zero_point_change_to_the_top_eV": -0.04, "rev-vdW-DF2_prefactor_over_the_top_at_300_°C_per_s": "1.2e+13", "log10_rate_constant_per_s": {"rev-vdW-DF2": [10.0, 10.6, 11.0], "r²SCAN+rVV10": [10.0, 10.6, 11.0], "optB88-vdW": [9.7, 10.4, 10.8], "RPBE": [12.0, 12.2, 12.4], "range": [2.3, 1.8, 1.6], "range_without_RPBE": [0.3, 0.2, 0.2]}}, "from_the_gas": {"about": "Of an ideal gas that is trapped at every collision, and then either leaves or takes this step, on 15 sites a nm². It assumes a free way to where the path begins, which may be a ready hole in the layer, so the real chance may be orders of magnitude lower.", "collisions_per_site_and_s_at_10_Pa": [4500.0, 4100.0, 3800.0], "log10_chance_per_collision_if_the_way_in_is_free": {"rev-vdW-DF2": [0.0, 0.0, -0.1], "r²SCAN+rVV10": [0.0, 0.0, 0.0], "optB88-vdW": [0.0, 0.0, 0.0], "RPBE": [-20.3, -17.7, -15.8], "range": [20.3, 17.7, 15.8], "range_without_RPBE": [0.0, 0.0, 0.1]}}}, "in_rev-vdW-DF2": {"apart": {"Ir(CH2CHCH2)3*": "C to 1 Ir (×2)"}, "along_the_path": {"before": {"eV_against_the_top_on_the_structures_mesh": -0.23, "parting_C2–H3_Å": 1.11, "bonded": "C to 1 Ir"}, "top": {"eV_against_the_top_on_the_structures_mesh": 0.0, "parting_C2–H3_Å": 1.42, "bonded": "C to 2 Ir; H to 1 Ir"}, "after": {"eV_against_the_top_on_the_structures_mesh": -0.53, "parting_C2–H3_Å": 2.64, "bonded": "C to 2 Ir; H to 2 Ir"}}, "at_the_top": {"bonds_to_the_slab_Å": {"C2–Ir(s)": [2.1, 2.22], "H3–Ir(s)": [1.67]}, "own_bonds_Å": {"Ir1–C5": 2.26, "C2–C5": 1.47, "Ir1–C7": 2.2, "C5–C7": 1.41, "Ir1–C10": 2.21, "Ir1–C13": 2.18, "C10–C13": 1.43, "Ir1–C15": 2.2, "C13–C15": 1.41, "Ir1–C18": 2.23, "Ir1–C21": 2.13, "C18–C21": 1.42, "Ir1–C23": 2.16, "C21–C23": 1.44}, "bader_charge_e": 0.11, "bader_charges_e": {"Ir1": 0.55, "C2": -0.19, "C5": -0.08, "C7": -0.1, "C10": -0.13, "C13": -0.09, "C15": -0.1, "C18": -0.12, "C21": -0.06, "C23": -0.08}, "work_function_eV": {"the_layer_alone": 4.51, "with_it": 3.73}, "wavenumbers_cm-1": "435i 30 39 61 67 101 136 169 176 219 234 259 311 325 336 345 368 386 402 403 409 453 554 579 598 646 765 779 797 808 812 892 896 900 918 922 927 933 946 953 958 972 1001 1010 1030 1100 1149 1163 1185 1201 1206 1215 1349 1362 1368 1436 1442 1457 1462 1471 1919 2880 2899 2935 2951 3002 3014 3021 3021 3055 3058 3069 3094 3100 3103", "to_the_nearest_spectators_Å": ["H6–H(l) 2.27", "H3–H(l) 2.31", "C13–H(l) 3.11"], "structure_Å": "Ir1 0.00 0.00 3.13; C2 1.89 -1.86 1.63; H3 2.40 -3.19 1.59; H4 2.79 -1.37 2.05; C5 0.88 -2.04 2.69; H6 0.04 -2.70 2.45; C7 1.13 -1.66 4.03; H8 2.15 -1.37 4.31; H9 0.55 -2.10 4.83; C10 -1.87 1.17 3.04; H11 -2.09 1.78 2.15; H12 -1.97 1.70 3.99; C13 -2.17 -0.22 2.99; H14 -2.56 -0.69 2.08; C15 -1.72 -1.02 4.07; H16 -1.75 -0.64 5.09; H17 -1.77 -2.10 3.97; C18 1.96 1.07 3.07; H19 2.34 1.44 2.11; H20 2.69 0.49 3.65; C21 0.96 1.81 3.74; H22 0.53 2.72 3.31; C23 0.41 1.16 4.91; H24 1.08 0.61 5.57; H25 -0.44 1.61 5.42; Ir(s) 2.37 -3.20 -0.08; Ir(s) 1.00 -0.81 0.04; H(l) -1.32 -4.51 2.55; H(l) 4.04 -4.59 2.42; H(l) -5.04 0.79 2.40"}}, "notes": ["Ir(CH2CHCH2)3* is bound differently on the clean face (C to 1 Ir (×2)), so the two faces' values are of unlike states.", "In RPBE the reactant lies above the free molecule at this structure, so barriers and rates from that state mean little there."], "doubts": ["The barrier to getting through the layer from the gas has no estimate here, and may be what limits this step."], "run_times": ["a search for a fragment's layers with the learned potential PET-MAD (246 atoms): 9,008 s on 16 vCPUs (AMD EPYC).", "anneals by molecular dynamics, and relaxations with a learned potential, and not DFT (174 atoms): 111 s on one shared H100.", "relaxations with a learned potential, and not DFT (174 atoms): 2 s on one shared H100.", "rev-vdW-DF2 relaxation of a slab in our DFT code, 4 runs (174 atoms): 486 to 1,056 s each on 16 vCPUs (AMD EPYC, Intel Xeon).", "a run of our DFT code that needed more memory, 3 runs (174 to 199 atoms): 332 to 851 s each on 16 vCPUs (AMD EPYC, Intel Xeon).", "rev-vdW-DF2 single point on a slab in our DFT code, with a search for lower electronic states, 3 runs (174 to 199 atoms): 725 to 1,074 s each on 32 vCPUs (AMD EPYC, Intel Xeon).", "a search for a fragment's poses with the learned potential PET-MAD (175 atoms): 2,022 s on 16 vCPUs (AMD EPYC).", "a search for a step's saddles with the learned potential PET-MAD, 3 runs (175 to 199 atoms): 835 to 3,480 s each on 16 vCPUs (AMD EPYC, Intel Xeon).", "a search for a fragment's poses among spectators with the learned potential PET-MAD (199 atoms): 1,055 s on 16 vCPUs (Intel Xeon).", "rev-vdW-DF2 search for a saddle and its ends in our DFT code, with the learned potential PET-MAD choosing the steps, 3 runs (199 atoms): 2,670 to 5,165 s each on 16 vCPUs (AMD EPYC).", "r²SCAN+rVV10 single point on a slab in our DFT code, with a search for lower electronic states, 2 runs (174 to 199 atoms): 855 to 1,553 s each on 16 vCPUs (AMD EPYC, Intel Xeon).", "optB88-vdW single point on a slab in our DFT code, with a search for lower electronic states, 2 runs (174 to 199 atoms): 409 to 454 s each on 16 vCPUs (AMD EPYC, Intel Xeon).", "RPBE single point on a slab in our DFT code, with a search for lower electronic states, 2 runs (174 to 199 atoms): 229 to 285 s each on 16 vCPUs (Intel Xeon).", "rev-vdW-DF2 single point on a slab in our DFT code, with a search for lower electronic states (174 atoms): 146 s on 16 vCPUs (AMD EPYC).", "rev-vdW-DF2 force constants of an adsorbate by finite differences in our DFT code, 5 runs (199 atoms): 1,745 to 2,879 s each on 16 vCPUs (AMD EPYC, Intel Xeon)."]}